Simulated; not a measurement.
{"formula": "PdCuZn6", "space_group": "C2/m", "property": "plasma frequency and Fermi velocity", "method": {"name": "r²SCAN", "program": "The DFT code and BoltzTraP2 26.3.1", "known_error": "In our tests on 28 metals, its plasma frequencies missed the measured ones by 13% in the median and were mostly too high, most of all in the magnets Fe and FeSn, at 1.7 and 2.6 times the measured."}, "notes": ["BoltzTraP2 interpolated the bands from 524 irreducible k-points. The sums over the Fermi surface are at 300 K, without spin–orbit coupling. The plasma frequency is Drude's, unscreened. All electrons are taken to have one mean free path λ, which isn't calculated. Correlations that make electrons heavier are left out."], "structure": {"cell": {"a": 11.8, "b": 4.321, "c": 4.703, "beta": 112.56}, "sites": [["Pd", "2a", 0, 0, 0], ["Cu", "2d", 0, 0.5, 0.5], ["Zn", "4i", 0.1209, 0, 0.5886], ["Zn", "4i", 0.2522, 0, 0.1767], ["Zn", "4i", 0.3722, 0, 0.8083]], "relaxed_in": "r²SCAN", "starting_structure": "a calculated one from the Alexandria database"}, "values": {"plasma_frequency_eV": 7.49, "rms_fermi_velocity_1e5_m_per_s": 11.5, "resistivity_times_mean_free_path_1e-16_ohm_m2": 10.3, "lowest_plasma_frequency_eV": 6.66, "highest_plasma_frequency_eV": 8.32, "resistivity_times_mean_free_path_along_best_axis_1e-16_ohm_m2": 8.75, "resistivity_times_mean_free_path_along_worst_axis_1e-16_ohm_m2": 12.3}, "ground_state": {"method": "r²SCAN", "program": "dft", "energy_above_hull_meV_per_atom": 72, "magnetic_order": "none"}, "notes_on_the_results": {"notes": ["The plasma frequency is 8.32 eV along b, 7.41 at 5° from the normal to the bc plane and 6.66 at 5° from c, with a root mean square of 7.49. On their own k-mesh, these sums have 0.23 states per eV and atom at the Fermi level.", "The resistivity times λ is 8.75 × 10⁻¹⁶ Ω m² along b, 10.5 at 4° from the normal to the bc plane and 12.3 at 4° from c, with a harmonic mean of 10.3."]}, "run_times": {"this_property": ["r²SCAN single point with band energies, 3 runs (8 atoms, 400 k-points): from 11 s (bands at 216 k-points) to 14 s (bands at 320 k-points) on 16 vCPUs (AMD EPYC), summing to 38 s.", "BoltzTraP2, band interpolation and Boltzmann transport, 2 runs (8 atoms, 4 bands): 12 s (216 irreducible k-points) and 14 s (524 irreducible k-points) on 4 vCPUs (AMD EPYC).", "Together these used 12 vCPU-minutes."]}}